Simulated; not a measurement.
{"formula": "SrNbO3", "space_group": "Pnma", "property": "surface energy and work function", "of": {"face": "(1 0 0)", "termination": "O, with SrNbO at 1.29 Å beneath it as cut"}, "method": {"name": "r²SCAN on a slab", "program": "dft", "known_error": "In our r²SCAN tests, work functions were 0.2 eV too low on average and up to 0.7 (37 faces of 16 crystals), and five elements' mean surface energies within 21% of measurement; compounds' are untested."}, "notes": ["The surface stress is rough: in our test on one face of a metal, it went from 0.8 to 1.9 N/m with the mesh and the thickness.", "The cut breaks 26.1 Sr–O (2.76 to 3.12 Å) and 8.7 Nb–O (2.03 Å) bonds per nm², for the two new faces together.", "The slab is bare and stoichiometric. A learned potential (PET-OMat) chose its cut and starting positions, from which r²SCAN relaxed it, with its middle held. A reconstruction may have been missed, and no other thickness was tried."], "structure": {"cell": {"a": 5.694, "b": 8.063, "c": 5.699}, "sites": [["Sr", "4c", 0.0125, 0.25, 0.5008], ["Nb", "4a", 0, 0, 0], ["O", "4c", 0.4965, 0.25, 0.4665], ["O", "8d", 0.2257, 0.5171, 0.2744]], "relaxed_in": "r²SCAN", "starting_structure": "a measured one from the Crystallography Open Database", "slab": {"atoms": 40, "thickness_A": 11.4, "surface_cell": {"a": 5.7, "b": 8.06, "gamma": 90.0}}}, "values": {"surface_energy_J_per_m2": 1.46, "work_function_eV": 2.8, "tensile_surface_stress_averaged_over_directions_N_per_m": 0.9, "outer_atoms_move_out_from_slab_middle_A": {"O": -0.3}}, "ground_state": {"method": "r²SCAN", "program": "dft", "energy_above_hull_meV_per_atom": 0, "magnetic_order": "none"}, "run_times": {"this_property": ["The learned potential PET-OMat, first guess at the structure, which DFT may not use (20 atoms): 10 s on 4 vCPUs (Intel Xeon).", "The learned potential PET-OMat, screening and relaxations of candidate slabs, 4 runs (at most 112 atoms): from 69 s (1 face) to 8.0 min (12 faces) on 16 vCPUs (AMD EPYC), summing to 13 min.", "r²SCAN relaxation in a fixed cell, 3 runs (40 atoms, cell with vacuum): from 3.4 min (35 k-points, 7 steps) to 4.8 min (49 k-points, 6 steps) on 16 vCPUs (AMD EPYC), summing to 13 min.", "r²SCAN single point, 6 runs: from 17 s (20 atoms, 840 k-points) to 83 s (40 atoms, 70 k-points, cell with vacuum) on 16 vCPUs (AMD EPYC), summing to 4.6 min.", "Together these used 8.2 vCPU-hours.", "These runs were for 3 cuts of its faces together."]}}